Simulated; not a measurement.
{"formula": "ZrSiO4", "space_group": "I4_1/amd", "property": "a dopant's or impurity's charge states, levels and formation energy", "of": {"defect": "Pd on Si's site"}, "series": ["Guests on Si's site in ZrSiO4 (I4_1/amd)", "Pd on Si's site in different crystals"], "results": {"r²SCAN": {"method": {"name": "r²SCAN supercell at one k-point, searched from several starting structures in PBEsol, corrected for its size, and set against HSE06's band edges", "program": "VASP 6.6.1 for the supercells and the alignment of the band edges, and our DFT code for the host's permittivities, gap in HSE06 and competing phases, with our own scripts for the search, the relaxations and the size correction", "known_error": "As it's run here, against 33 measured levels of 4d and 5d metals on a site (21 in Si or Ge), this method was 0.18 eV off on average, or 14% of the gap (35% at worst), and mostly too high, where guessing mid-gap is 26% off. Any that it didn't find in the gap (5) count as at its edge. That passed our mark. The tests of the method as it's run here weren't blind: the calculation, and our rules for which values count, were refined after results on those cases had been seen, though nothing was fitted to them. Formation energies were checked only for 8 interstitial 3d metals in Si, and were 0.43 eV (16%) from measured ones on average, and mostly too low.", "formation_energies": "They are VASP's, all lowered by 0.03 eV, which is our DFT code's difference from it on single points at a charge of −1, each with its own elements. That is because VASP's PAW files here are lighter."}, "values": {"host_band_gap_in_HSE06_eV": 6.45, "stable_charges": [2, 1, 0, -1, -2, -3, -4], "transition_levels": [{"charges": "+2/+1", "above_valence_band_eV": 0.38, "below_conduction_band_eV": 6.07}, {"charges": "+1/0", "above_valence_band_eV": 1.43, "below_conduction_band_eV": 5.02}, {"charges": "0/-1", "above_valence_band_eV": 2.38, "below_conduction_band_eV": 4.07}, {"charges": "-1/-2", "above_valence_band_eV": 3.65, "below_conduction_band_eV": 2.79}, {"charges": "-2/-3", "above_valence_band_eV": 4.87, "below_conduction_band_eV": 1.58}, {"charges": "-3/-4", "above_valence_band_eV": 5.31, "below_conduction_band_eV": 1.14}], "formation_energy_with_fermi_level_at_valence_band_top_eV": {"+2": 2.44, "+1": 2.82, "0": 4.25, "-1": 6.63, "-2": 10.28, "-3": 15.15, "-4": 20.46}, "formation_energy_with_fermi_level_in_mid_gap_eV": 3.4, "growth_for_these_energies": {"favours_the_defect": "most", "chemical_potentials_from_elements_at_0_K_eV": {"Pd": -0.08, "Si": -7.11}, "in_equilibrium_with": ["O₂ gas at 1000 K and 1 bar", "solid PdO from the Materials Project", "solid ZrO₂ from the Materials Project"]}, "unpaired_electrons": {"+2": 0, "+1": 1, "0": 0, "-1": 1, "-2": 0, "-3": 1, "-4": 0}, "capture_of_a_carrier": {"charge_before": -2, "captures": "hole", "zero_phonon_line_eV": 3.65, "relaxation_energy_eV": 0.94, "mean_phonon_energy_meV": 68, "huang_rhys_factor": 13.8, "classical_barrier_to_nonradiative_capture_eV": 1.95, "emission_peak_if_radiative_eV": 2.71, "emission_width_at_300_K_eV": 0.64}}, "bader_charges": {"method": "Bader's partition of r²SCAN's density in our DFT code, on VASP's structures and spins, in units of e. They are usually much smaller than formal charges.", "by_the_cell's_charge": {"+2": {"guest": 1.59, "atom_that_it_replaces": 3.32, "nearest_neighbours": [{"element": "O", "count": 4, "mean_charge": -0.86, "in_the_perfect_crystal": -1.52}]}, "+1": {"guest": 1.53, "atom_that_it_replaces": 3.32, "nearest_neighbours": [{"element": "O", "count": 4, "mean_charge": -0.93, "in_the_perfect_crystal": -1.52}]}, "0": {"guest": 1.38, "atom_that_it_replaces": 3.32, "nearest_neighbours": [{"element": "O", "count": 4, "mean_charge": -1.03, "in_the_perfect_crystal": -1.52}]}, "−1": {"guest": 1.23, "atom_that_it_replaces": 3.32, "nearest_neighbours": [{"element": "O", "count": 4, "mean_charge": -1.12, "in_the_perfect_crystal": -1.52}]}, "−2": {"guest": 0.94, "atom_that_it_replaces": 3.32, "nearest_neighbours": [{"element": "O", "count": 4, "mean_charge": -1.17, "in_the_perfect_crystal": -1.52}]}, "−3": {"guest": 0.58, "atom_that_it_replaces": 3.32, "nearest_neighbours": [{"element": "O", "count": 4, "mean_charge": -1.19, "in_the_perfect_crystal": -1.52}]}, "−4": {"guest": 0.19, "atom_that_it_replaces": 3.32, "nearest_neighbours": [{"element": "O", "count": 3, "mean_charge": -1.25, "in_the_perfect_crystal": -1.52}]}}}, "second_code": {"method": "Our DFT code repeated the stable states in r²SCAN as single points on VASP's structures and spins, with its own PAW files and its own energies of the elements. It then searched each for a lower electronic state, with the spin free and the atoms held. The structures, the band edges, any change in a larger supercell and any hydrogen-like estimate are taken from the first calculation, so those aren't checked.", "levels_above_valence_band": {"(+2/+1)": {"VASP_eV": 0.38, "dft_eV": 0.38, "difference_as_percent_of_the_gap": 0.0}, "(+1/0)": {"VASP_eV": 1.43, "dft_eV": 1.45, "difference_as_percent_of_the_gap": 0.3}, "(0/−1)": {"VASP_eV": 2.38, "dft_eV": 2.37, "difference_as_percent_of_the_gap": -0.2}, "(−1/−2)": {"VASP_eV": 3.65, "dft_eV": 3.62, "difference_as_percent_of_the_gap": -0.6}, "(−2/−3)": {"VASP_eV": 4.87, "dft_eV": 4.84, "difference_as_percent_of_the_gap": -0.4}, "(−3/−4)": {"VASP_eV": 5.31, "dft_eV": 5.36, "difference_as_percent_of_the_gap": 0.8}}, "formation_energy_from_the_elements_in_mid_gap": {"VASP_eV": 10.45, "dft_eV": 10.43, "difference_as_percent": -0.3}, "search_by_charge": {"+2": "It found no state more than 0.05 eV lower.", "+1": "It found no state more than 0.05 eV lower.", "0": "It found no state more than 0.05 eV lower.", "−1": "It found no state more than 0.05 eV lower.", "−2": "It found no state more than 0.05 eV lower.", "−3": "It found no state more than 0.05 eV lower.", "−4": "It found no state more than 0.05 eV lower."}}, "g0w0": {"method": "Our DFT code ran G₀W₀ from r²SCAN, without spin–orbit coupling, on the host's own cell, with a k-mesh of 3×3×3, and on the defect's closed shells, with the supercell's 96 sites and one k-point. A closed shell's quasiparticle gives the level with the atoms held, and our own code corrects that for the cell's size, taking its charge as a point. VASP's energy of the relaxation that follows is added where an electron leaves, and subtracted where one arrives. A level that takes several electrons at once is the mean of its steps. These levels weren't converged in the cell's size or checked against measurements, and a d or f level can depend strongly on the functional from which G₀W₀ starts.", "host's_gap_eV": 7.19, "levels": {"(+1/0)": {"r²SCAN's_level_as_percent_of_HSE06's_gap": 22, "G₀W₀'s_level_above_its_valence_band_eV": 1.62, "as_percent_of_its_gap": 22, "steps": [{"from_charge": 0, "to_charge": 1, "G₀W₀'s_level_with_the_atoms_held_eV": 0.95, "r²SCAN's_relaxation_energy_eV": 0.67}]}, "(0/−1)": {"r²SCAN's_level_as_percent_of_HSE06's_gap": 37, "G₀W₀'s_level_above_its_valence_band_eV": 2.51, "as_percent_of_its_gap": 35, "steps": [{"from_charge": 0, "to_charge": -1, "G₀W₀'s_level_with_the_atoms_held_eV": 3.92, "r²SCAN's_relaxation_energy_eV": 1.41}]}, "(−1/−2)": {"r²SCAN's_level_as_percent_of_HSE06's_gap": 57, "G₀W₀'s_level_above_its_valence_band_eV": 3.95, "as_percent_of_its_gap": 55, "steps": [{"from_charge": -2, "to_charge": -1, "G₀W₀'s_level_with_the_atoms_held_eV": 3.01, "r²SCAN's_relaxation_energy_eV": 0.94}]}, "(−2/−3)": {"r²SCAN's_level_as_percent_of_HSE06's_gap": 76, "G₀W₀'s_level_above_its_valence_band_eV": 5.17, "as_percent_of_its_gap": 72, "steps": [{"from_charge": -2, "to_charge": -3, "G₀W₀'s_level_with_the_atoms_held_eV": 6.06, "r²SCAN's_relaxation_energy_eV": 0.89}]}, "(−3/−4)": {"r²SCAN's_level_as_percent_of_HSE06's_gap": 82, "G₀W₀'s_level_above_its_valence_band_eV": 5.71, "as_percent_of_its_gap": 79, "steps": [{"from_charge": -4, "to_charge": -3, "G₀W₀'s_level_with_the_atoms_held_eV": 4.1}]}}}}, "HSE06": {"method": {"name": "HSE06 supercell at one k-point, with the atoms relaxed from where r²SCAN left them after a search in PBEsol, and also from where the other hybrid did, and corrected for its size", "program": "Our DFT code, after the semilocal runs in VASP 6.6.1, with our own scripts for the search, the relaxations and the size correction", "known_error": "As it's run here, against 33 measured levels of 4d and 5d metals on a site (21 in Si or Ge), this method was 0.12 eV off on average, or 10% of the gap (32% at worst), and mostly too high, where guessing mid-gap is 26% off. Any that it didn't find in the gap (6) count as at its edge. That passed our mark. The tests of the method as it's run here weren't blind: the calculation, and our rules for which values count, were refined after results on those cases had been seen, though nothing was fitted to them."}, "values": {"host_band_gap_eV": 6.46, "stable_charges": [1, 0, -1, -2, -3, -4], "transition_levels": [{"charges": "+1/0", "above_valence_band_eV": 1.07, "below_conduction_band_eV": 5.38}, {"charges": "0/-1", "above_valence_band_eV": 2.17, "below_conduction_band_eV": 4.29}, {"charges": "-1/-2", "above_valence_band_eV": 3.41, "below_conduction_band_eV": 3.05}, {"charges": "-2/-3", "above_valence_band_eV": 4.83, "below_conduction_band_eV": 1.62}, {"charges": "-3/-4", "above_valence_band_eV": 5.71, "below_conduction_band_eV": 0.74}], "capture_of_a_carrier": {"charge_before": -2, "captures": "hole", "zero_phonon_line_eV": 3.41, "relaxation_energy_eV": 1.01, "mean_phonon_energy_meV": 70, "huang_rhys_factor": 14.3, "classical_barrier_to_nonradiative_capture_eV": 1.43, "emission_peak_if_radiative_eV": 2.4, "emission_width_at_300_K_eV": 0.67}}}, "DD-RSH-CAM": {"method": {"name": "DD-RSH-CAM supercell at one k-point, with the atoms relaxed from where r²SCAN left them after a search in PBEsol, and also from where the other hybrid did, and corrected for its size", "program": "Our DFT code, after the semilocal runs in VASP 6.6.1, with our own scripts for the search, the relaxations and the size correction", "known_error": "As it's run here, against 31 measured levels of 4d and 5d metals on a site (21 in Si or Ge), this method was 0.17 eV off on average, or 13% of the gap (32% at worst), and mostly too high, where guessing mid-gap is 25% off. Any that it didn't find in the gap (6) count as at its edge. That passed our mark. It gave no value for 2 more. The tests of the method as it's run here weren't blind: the calculation, and our rules for which values count, were refined after results on those cases had been seen, though nothing was fitted to them."}, "values": {"host_band_gap_eV": 8.0, "stable_charges": [2, 1, 0, -1, -2, -3, -4], "transition_levels": [{"charges": "+2/+1", "above_valence_band_eV": 0.44, "below_conduction_band_eV": 7.56}, {"charges": "+1/0", "above_valence_band_eV": 1.81, "below_conduction_band_eV": 6.19}, {"charges": "0/-1", "above_valence_band_eV": 2.78, "below_conduction_band_eV": 5.22}, {"charges": "-1/-2", "above_valence_band_eV": 4.2, "below_conduction_band_eV": 3.79}, {"charges": "-2/-3", "above_valence_band_eV": 5.75, "below_conduction_band_eV": 2.25}, {"charges": "-3/-4", "above_valence_band_eV": 7.31, "below_conduction_band_eV": 0.69}], "capture_of_a_carrier": {"charge_before": -2, "captures": "hole", "zero_phonon_line_eV": 4.2, "relaxation_energy_eV": 1.16, "mean_phonon_energy_meV": 71, "huang_rhys_factor": 16.4, "classical_barrier_to_nonradiative_capture_eV": 2.01, "emission_peak_if_radiative_eV": 3.05, "emission_width_at_300_K_eV": 0.72}}}}, "formation_energy_from_the_elements_in_mid_gap": {"about": "The guest comes from its element at 0 K, and any atom that it replaces returns to its own, so no compound limits their chemical potentials. The Fermi level is in the middle of HSE06's gap, and each method has its own lowest charge there. The elements have r²SCAN's structures and magnetic orders in each method, but for weak moments and moves worth under 0.05 eV, and any change that r²SCAN found in a larger supercell is added in each. Unless it's noted otherwise, the r²SCAN and rev-vdW-DF2 values are VASP's, shifted by our DFT code's difference from it on single points in r²SCAN. The HSE06 value comes from the same code and supercells as its levels, with no dispersion forces. The rev-vdW-DF2 value comes from single points in VASP on r²SCAN's structures and spins, at each charge within 0.5 eV of the lowest in r²SCAN. HSE06's and rev-vdW-DF2's formation energies haven't been checked against measurements. HSE06's value rests on elemental Pd, and a hybrid is poorly suited to a metal with partly filled d bands.", "r²SCAN": {"program": "VASP, shifted towards our DFT code", "charge": -1, "energy_eV": 10.43}, "HSE06": {"program": "our DFT code", "charge": -1, "energy_eV": 10.3, "by_charge_with_fermi_level_at_valence_band_top_eV": {"+1": 10.29, "0": 11.36, "−1": 13.53, "−2": 16.94, "−3": 21.77, "−4": 27.49}}, "rev-vdW-DF2": {"program": "VASP, shifted towards our DFT code", "charge": -1, "energy_eV": 10.11}, "agreement": {"on_the_sign": "they agree", "spread_eV": 0.32, "spread_as_percent_of_the_mean_size": 3}}, "explaining_quantities": {"about": "These are for the first supercell, and the charges that came out stable, except those whose energy is only an estimate. Each functional relaxes from the last one's structure, and stops once it's predicted to gain under 8 meV more (16 in r²SCAN, after its first step), so distances may be a few hundredths of an Å off its own minimum, or still the last one's. One k-point can split bonds that should be equal, by as much as 6% for a soft centre in a narrow gap, and so a splitting of that size doesn't show a real distortion. A guest's move off its site may be false too. Orbitals are Kohn–Sham ones at the supercell's one k-point, which misses the band edges, and count from that functional's own valence-band top with no correction for the cell's charge, so they aren't transition levels. The nearest atoms needn't all be bonded.", "host_band_edges_on_r²SCAN's_structure_with_the_mean_potentials_aligned": {"r²SCAN": {"valence_band_top_eV": 0.0, "conduction_band_bottom_eV": 5.23}, "HSE06": {"valence_band_top_eV": -0.82, "conduction_band_bottom_eV": 5.63}}, "host_static_permittivity_in_r²SCAN_principal_values": [11.9, 12.6, 12.6], "r²SCAN": {"moments_and_shares": "within VASP's atomic spheres", "nearest_atoms_of_the_replaced_atom_Å": {"O": [1.62, 1.62, 1.62, 1.62]}, "by_charge": {"+2": {"nearest_atoms_Å": {"O": [1.82, 1.83, 1.83, 1.83]}, "guest_off_its_site_Å": 0.03, "largest_move_of_a_host_atom_Å": 0.26, "the_cell's_moment_μB": 0, "highest_filled_orbital": {"eV": -0.05, "percent_on_the_guest": 1}, "lowest_empty_orbital": {"eV": -0.01, "percent_on_the_guest": 36}}, "+1": {"nearest_atoms_Å": {"O": [1.83, 1.84, 1.84, 1.85]}, "guest_off_its_site_Å": 0.05, "largest_move_of_a_host_atom_Å": 0.29, "the_cell's_moment_μB": 1, "moment_on_the_guest_μB": 0.39, "highest_filled_orbital": {"eV": 0.0, "percent_on_the_guest": 20}, "lowest_empty_orbital": {"eV": 0.68, "percent_on_the_guest": 44}}, "0": {"nearest_atoms_Å": {"O": [1.84, 1.88, 1.88, 1.91]}, "guest_off_its_site_Å": 0.17, "largest_move_of_a_host_atom_Å": 0.38, "the_cell's_moment_μB": 0, "highest_filled_orbital": {"eV": 0.78, "percent_on_the_guest": 47}, "lowest_empty_orbital": {"eV": 2.06, "percent_on_the_guest": 51}}, "-1": {"nearest_atoms_Å": {"O": [1.9, 1.9, 2.02, 2.02]}, "guest_off_its_site_Å": 0.5, "largest_move_of_a_host_atom_Å": 0.55, "the_cell's_moment_μB": 1, "moment_on_the_guest_μB": 0.56, "highest_filled_orbital": {"eV": 1.24, "percent_on_the_guest": 49}, "lowest_empty_orbital": {"eV": 2.47, "percent_on_the_guest": 60}}, "-2": {"nearest_atoms_Å": {"O": [1.89, 1.9, 2.18, 2.2]}, "guest_off_its_site_Å": 0.71, "largest_move_of_a_host_atom_Å": 0.56, "the_cell's_moment_μB": 0, "highest_filled_orbital": {"eV": 2.42, "percent_on_the_guest": 69}, "lowest_empty_orbital": {"eV": 3.62, "percent_on_the_guest": 61}}, "-3": {"nearest_atoms_Å": {"O": [1.96, 1.96, 2.31, 2.36]}, "guest_off_its_site_Å": 0.87, "largest_move_of_a_host_atom_Å": 0.89, "the_cell's_moment_μB": 1, "moment_on_the_guest_μB": 0.68, "highest_filled_orbital": {"eV": 3.08, "percent_on_the_guest": 63}, "lowest_empty_orbital": {"eV": 4.2, "percent_on_the_guest": 66}}, "-4": {"nearest_atoms_Å": {"O": [2.05, 2.22, 2.43]}, "guest_off_its_site_Å": 0.87, "largest_move_of_a_host_atom_Å": 1.9, "the_cell's_moment_μB": 0, "highest_filled_orbital": {"eV": 2.74, "percent_on_the_guest": 72}, "lowest_empty_orbital": {"eV": 5.21, "percent_on_the_guest": 7}}}}, "HSE06": {"moments_and_shares": "Hirshfeld's and Voronoi's, in our DFT code", "nearest_atoms_of_the_replaced_atom_Å": {"O": [1.62, 1.62, 1.62, 1.62]}, "by_charge": {"+1": {"nearest_atoms_Å": {"O": [1.81, 1.82, 1.82, 1.83]}, "guest_off_its_site_Å": 0.04, "largest_move_of_a_host_atom_Å": 0.27, "the_cell's_moment_μB": 1, "moment_on_the_guest_μB": 0.36, "highest_filled_orbital": {"eV": -0.06, "percent_on_the_guest": 0}, "lowest_empty_orbital": {"eV": 1.69, "percent_on_the_guest": 38}}, "0": {"nearest_atoms_Å": {"O": [1.83, 1.86, 1.87, 1.89]}, "guest_off_its_site_Å": 0.17, "largest_move_of_a_host_atom_Å": 0.36, "the_cell's_moment_μB": 0, "highest_filled_orbital": {"eV": 0.61, "percent_on_the_guest": 33}, "lowest_empty_orbital": {"eV": 3.27, "percent_on_the_guest": 45}}, "-1": {"nearest_atoms_Å": {"O": [1.87, 1.87, 2.0, 2.0]}, "guest_off_its_site_Å": 0.47, "largest_move_of_a_host_atom_Å": 0.51, "the_cell's_moment_μB": 1, "moment_on_the_guest_μB": 0.58, "highest_filled_orbital": {"eV": 1.23, "percent_on_the_guest": 38}, "lowest_empty_orbital": {"eV": 3.86, "percent_on_the_guest": 55}}, "-2": {"nearest_atoms_Å": {"O": [1.88, 1.88, 2.18, 2.19]}, "guest_off_its_site_Å": 0.67, "largest_move_of_a_host_atom_Å": 0.52, "the_cell's_moment_μB": 0, "highest_filled_orbital": {"eV": 2.24, "percent_on_the_guest": 57}, "lowest_empty_orbital": {"eV": 5.04, "percent_on_the_guest": 52}}, "-3": {"nearest_atoms_Å": {"O": [1.95, 1.96, 2.33, 2.36]}, "guest_off_its_site_Å": 0.85, "largest_move_of_a_host_atom_Å": 0.79, "the_cell's_moment_μB": 1, "moment_on_the_guest_μB": 0.69, "highest_filled_orbital": {"eV": 3.3, "percent_on_the_guest": 53}, "lowest_empty_orbital": {"eV": 5.81, "percent_on_the_guest": 51}}, "-4": {"nearest_atoms_Å": {"O": [2.03, 2.23, 2.45]}, "guest_off_its_site_Å": 0.86, "largest_move_of_a_host_atom_Å": 1.86, "the_cell's_moment_μB": 0, "highest_filled_orbital": {"eV": 3.06, "percent_on_the_guest": 58}, "lowest_empty_orbital": {"eV": 6.45, "percent_on_the_guest": 1}}}}, "DD-RSH-CAM": {"moments_and_shares": "Hirshfeld's and Voronoi's, in our DFT code", "nearest_atoms_of_the_replaced_atom_Å": {"O": [1.62, 1.62, 1.62, 1.62]}, "by_charge": {"+2": {"nearest_atoms_Å": {"O": [1.77, 1.77, 1.77, 1.77]}, "guest_off_its_site_Å": 0.01, "largest_move_of_a_host_atom_Å": 0.19, "the_cell's_moment_μB": 0, "highest_filled_orbital": {"eV": -0.05, "percent_on_the_guest": 0}, "lowest_empty_orbital": {"eV": 2.14, "percent_on_the_guest": 33}}, "+1": {"nearest_atoms_Å": {"O": [1.8, 1.81, 1.81, 1.81]}, "guest_off_its_site_Å": 0.06, "largest_move_of_a_host_atom_Å": 0.27, "the_cell's_moment_μB": 1, "moment_on_the_guest_μB": 0.26, "highest_filled_orbital": {"eV": -0.05, "percent_on_the_guest": 0}, "lowest_empty_orbital": {"eV": 3.32, "percent_on_the_guest": 37}}, "0": {"nearest_atoms_Å": {"O": [1.82, 1.85, 1.85, 1.87]}, "guest_off_its_site_Å": 0.19, "largest_move_of_a_host_atom_Å": 0.37, "the_cell's_moment_μB": 0, "highest_filled_orbital": {"eV": 0.61, "percent_on_the_guest": 28}, "lowest_empty_orbital": {"eV": 4.86, "percent_on_the_guest": 46}}, "-1": {"nearest_atoms_Å": {"O": [1.86, 1.86, 2.0, 2.0]}, "guest_off_its_site_Å": 0.46, "largest_move_of_a_host_atom_Å": 0.5, "the_cell's_moment_μB": 1, "moment_on_the_guest_μB": 0.61, "highest_filled_orbital": {"eV": 1.0, "percent_on_the_guest": 32}, "lowest_empty_orbital": {"eV": 5.59, "percent_on_the_guest": 57}}, "-2": {"nearest_atoms_Å": {"O": [1.87, 1.87, 2.2, 2.21]}, "guest_off_its_site_Å": 0.69, "largest_move_of_a_host_atom_Å": 0.51, "the_cell's_moment_μB": 0, "highest_filled_orbital": {"eV": 2.01, "percent_on_the_guest": 52}, "lowest_empty_orbital": {"eV": 6.66, "percent_on_the_guest": 54}}, "-3": {"nearest_atoms_Å": {"O": [1.96, 1.96, 2.36, 2.37]}, "guest_off_its_site_Å": 0.81, "largest_move_of_a_host_atom_Å": 0.67, "the_cell's_moment_μB": 1, "moment_on_the_guest_μB": 0.76, "highest_filled_orbital": {"eV": 3.4, "percent_on_the_guest": 54}, "lowest_empty_orbital": {"eV": 7.83, "percent_on_the_guest": 29}}, "-4": {"nearest_atoms_Å": {"O": [2.03, 2.24, 2.47]}, "guest_off_its_site_Å": 0.83, "largest_move_of_a_host_atom_Å": 1.82, "the_cell's_moment_μB": 0, "highest_filled_orbital": {"eV": 3.51, "percent_on_the_guest": 56}, "lowest_empty_orbital": {"eV": 7.97, "percent_on_the_guest": 1}}}}}, "structure": {"host": {"relaxed_in": "r²SCAN", "relaxed_by": "our DFT code", "origin_choice": 2, "cell": {"a": 6.623, "c": 5.988}, "sites": [["Zr", "4a", 0, 0.75, 0.125], ["Si", "4b", 0, 0.25, 0.375], ["O", "16h", 0, 0.066, 0.1958]], "starting_structure": "a measured one from the Crystallography Open Database"}, "defect_in_r²SCAN": {"supercell_vectors_Å": [[6.623, -6.623, 5.988], [6.623, 6.623, 5.988], [-6.623, -6.623, 5.988]], "the_16_nearest_atoms_from_the_guest_by_charge_Å": {"+2": [["O", -1.25, -0.05, 1.32], ["O", 0.11, 1.26, -1.31], ["O", 0.07, -1.27, -1.31], ["O", 1.28, 0.0, 1.31], ["Zr", 0.04, -0.01, -3.14], ["Zr", 0.03, -0.01, 3.15], ["O", -2.04, 0.0, -2.57], ["O", 0.03, 2.07, 2.59], ["O", 0.03, -2.09, 2.6], ["O", 2.12, -0.01, -2.6], ["O", -3.23, 1.2, -0.4], ["O", -1.17, 3.24, 0.41], ["O", -3.24, -1.22, -0.41], ["O", -1.18, -3.26, 0.42], ["O", 1.24, 3.26, 0.42], ["O", 3.29, 1.2, -0.41]], "+1": [["O", -0.04, 1.23, -1.36], ["O", 1.25, -0.13, 1.35], ["O", -1.26, -0.11, 1.34], ["O", -0.02, -1.28, -1.34], ["Zr", -0.01, -0.06, 3.13], ["Zr", -0.01, -0.04, -3.14], ["O", -0.01, 2.03, 2.58], ["O", 2.08, -0.04, -2.6], ["O", -2.11, -0.05, -2.61], ["O", -0.01, -2.15, 2.61], ["O", 1.19, 3.21, 0.4], ["O", 3.23, 1.15, -0.41], ["O", -1.22, 3.22, 0.41], ["O", -3.26, 1.16, -0.41], ["O", 3.26, -1.26, -0.42], ["O", 1.2, -3.3, 0.41]], "0": [["O", -0.06, 1.13, -1.46], ["O", 1.23, -0.33, 1.39], ["O", -1.24, -0.31, 1.38], ["O", -0.02, -1.34, -1.36], ["Zr", -0.01, -0.2, 3.1], ["Zr", -0.02, -0.16, -3.14], ["O", -0.01, 1.92, 2.56], ["O", 1.19, 3.09, 0.38], ["O", -1.22, 3.1, 0.39], ["O", 2.09, -0.16, -2.63], ["O", -2.13, -0.17, -2.64], ["O", 3.21, 1.04, -0.42], ["O", -3.24, 1.04, -0.43], ["Si", -0.02, 3.12, 1.47], ["O", -0.02, -2.31, 2.63], ["O", 3.25, -1.38, -0.43]], "-1": [["O", -1.0, -0.74, 1.43], ["O", 0.75, 0.99, -1.44], ["O", 1.55, -0.28, 1.26], ["O", 0.28, -1.55, -1.27], ["O", -0.82, 2.82, 0.38], ["O", -2.83, 0.82, -0.38], ["Zr", 0.34, -0.4, 3.03], ["Zr", 0.4, -0.34, -3.04], ["O", 0.31, 1.73, 2.57], ["O", -1.73, -0.31, -2.57], ["Si", 0.37, 2.93, 1.49], ["Si", -2.93, -0.37, -1.49], ["O", 1.6, 2.97, 0.43], ["O", -2.97, -1.6, -0.43], ["Zr", 0.4, 2.99, -1.59], ["Zr", -2.99, -0.4, 1.58]], "-2": [["O", 0.89, 0.88, -1.42], ["O", -0.87, -0.89, 1.42], ["O", 0.43, -1.72, -1.27], ["O", 1.74, -0.42, 1.28], ["O", -0.69, 2.72, 0.39], ["O", -2.72, 0.7, -0.39], ["O", -1.6, -0.44, -2.58], ["Zr", 0.54, -0.49, -2.98], ["Zr", 0.51, -0.53, 2.99], ["O", 0.46, 1.6, 2.58], ["Si", -2.78, -0.51, -1.48], ["Si", 0.52, 2.79, 1.48], ["Zr", -2.83, -0.53, 1.59], ["Zr", 0.54, 2.84, -1.59], ["O", -2.82, -1.74, -0.44], ["O", 1.75, 2.84, 0.44]], "-3": [["O", -0.88, 0.91, -1.5], ["O", 0.69, -1.21, 1.38], ["O", -1.97, -0.46, 1.12], ["O", -0.75, -1.73, -1.41], ["O", 2.61, 0.75, -0.56], ["O", 0.5, 2.87, 0.27], ["Zr", -0.72, -0.54, 2.79], ["Zr", 2.53, -0.49, 1.42], ["O", -0.69, 1.63, 2.44], ["Si", 2.59, -0.47, -1.63], ["O", 1.39, -0.44, -2.73], ["O", 2.61, -1.71, -0.59], ["Zr", -0.75, -0.47, -3.07], ["Si", -0.73, 2.82, 1.34], ["Zr", -0.74, 2.85, -1.73], ["O", -1.96, 2.85, 0.3]], "-4": [["O", -1.77, 0.69, -0.59], ["O", 1.87, -0.36, 0.76], ["O", 0.78, 1.08, -1.78], ["O", 0.6, -1.55, -1.77], ["Zr", 0.71, -0.28, 2.49], ["Zr", -2.61, -0.3, 1.04], ["O", 0.67, 1.88, 2.11], ["O", -0.57, 3.09, -0.1], ["O", 0.51, -2.38, 2.08], ["Si", 0.64, 3.03, 0.96], ["O", -1.45, -0.26, 2.9], ["O", -2.82, -1.42, -0.95], ["Si", -2.73, -0.05, -1.94], ["Zr", 0.62, -0.25, -3.36], ["O", -1.53, -0.14, -3.09], ["O", -2.76, 1.82, 1.4]]}}}, "notes": {"on all the methods": ["Charges from +2 to −4 were calculated, in a supercell of 96 atoms whose images lie 11.1 Å apart. There, at one mean-value k-point, away from Γ, VASP relaxed 90 defect structures with PBEsol, and then, with r²SCAN, the best at each charge that the defect held. A relaxation stops, often at its first step in the second functional, once it is predicted to gain under 4 meV more in the first or 8 meV in the second (16 after its first step), and that gain is counted. One that runs out of steps may have up to 50 meV left. The size correction (after Kumagai and Oba) uses a static permittivity of 11.9 to 12.6 by axis. Of the structures in PBEsol, 52 began from random distortions, at charges of +2, +1, 0, −1, −2, −3 and −4, and one of these came to no usable end. Where PBEsol left other forms near the best there, the lowest few were relaxed in r²SCAN too. Last, eight in PBEsol began from the best structure of a nearby charge. That stage, with its finds carried to nearby charges, lowered the first supercell's own state by 0.24 eV at −4.", "With r²SCAN, VASP also ran the states that are stable or nearly so in a larger supercell, of 252 atoms whose images lie 14.5 Å apart, but not every run there finished and came to rest. So they all keep the first cell's energies.", "Only the nearest neighbours are listed, so longer bonds may be left out.", "Every value leaves out spin–orbit coupling, which in r²SCAN hardly changes the host's gap.", "The host was relaxed with its symmetry kept. On a coarser k-mesh that both codes took, VASP's gap with the supercell's PAW files differs from our DFT code's in HSE06 by +0.007 eV (+0.1%), and in DD-RSH-CAM by +0.024 eV (+0.3%).", "DD-RSH-CAM's share of exact exchange comes from the electronic permittivity in r²SCAN, and wasn't made self-consistent. Fitted to the screening in the random-phase approximation on r²SCAN's bands, its inverse range is 1.47 Å⁻¹.", "The search can still miss a lower structure. In 91 settled defects of a random sample, twelve further random starting structures at each charge that they held lowered the least energy at some Fermi level by over 0.1 eV in 11, in r²SCAN's first supercell. The median of those falls was 0.4 eV (17% of the gap), and the largest 1.9 eV. Counting unstable charges too, 27 of 424 states fell by over 0.1 eV. This record's values include no such further random structures.", "At a charge of −4, the stage with random starts replaced the search's earlier state, for a gain of under 0.5 eV. That earlier state didn't go on to any larger supercell or hybrid, where it could be the lower. ", "To scale any error here, 0.1 eV is 1.6% of this crystal's gap in HSE06. The tests and other runs of ours that the methods' notes cite mostly used earlier builds of the programs."], "on r²SCAN": ["Aligned by the mean electrostatic potential, HSE06's valence-band top lies 0.82 eV below r²SCAN's, and its conduction-band bottom 0.40 eV above r²SCAN's, whose gap is 5.23 eV with the supercell's settings. Unless it is said below, a deep level stays put while those edges move, so its depth changes by that edge's shift.", "At a charge of −2, it has 4 O at 1.89 to 2.20 Å, where Si had 4 O at 1.62 Å, and lies 0.7 Å off the site. At a charge of −3, with one unpaired electron and 72% of the atoms' spin on one Pd, it has 4 O at 1.96 to 2.36 Å, where Si had 4 O at 1.62 Å, and lies 0.9 Å off the site, and one O atom has moved 0.9 Å away from the defect's site. At a charge of −1, with one unpaired electron and 58% of the atoms' spin on one Pd, it has 4 O at 1.90 to 2.02 Å, where Si had 4 O at 1.62 Å, and lies 0.5 Å off the site. At a charge of 0, it has 4 O at 1.84 to 1.91 Å, where Si had 4 O at 1.62 Å.", "At a charge of −2 the defect can capture a hole from the valence-band top, which frees 3.65 eV. The atoms then move, by 2.3 amu^½ Å in mass-weighted distance, and give 0.94 eV to phonons, so the emission peaks at 2.71 eV. Of that relaxation, 0.33 eV is the correction for the cell's size, mostly for the ions' polarisation beyond it. The motion and its forces are only those within the cell. By the forces that set off that motion, the phonons' mean energy is 68 meV, and so the Huang–Rhys factor is 14. That makes the band 0.60 eV wide at half its height in the cold, and 0.64 eV at 300 K. The two states' parabolas cross 2.0 eV up, which is the classical barrier to capture without light. Any error in HSE06's gap passes into these energies. Stiff modes rule the phonons' mean energy, so the Huang–Rhys factor is a lower bound. This isn't the light of a transition within Pd's own d or f shells, which wasn't calculated. The hole is taken from its band's edge, though by this method it first traps itself in this crystal, by 0.32 eV, which would lower the zero-phonon line by as much. In our tests of an earlier version of this method in GaN, emission peaks were 0.15 to 0.9 eV too low, or 4 to 26% of its gap.", "Where Pd has a partly filled d or f shell, its levels are less sure, since r²SCAN misplaces such a shell.", "O₂ is taken as no richer than at 1000 K and 1 bar, and all else is at 0 K. With the Fermi level less than 1.40 eV below the conduction-band bottom its energy is below zero, so it would form until it had pushed the Fermi level back.", "The supercell's shape and volume were held, and the strain around this Pd reaches its images, so the formation energies may be too high or too low.", "The size correction reaches 1.9 eV, so the energy at a charge of −4 is less sure. The level (+2/+1) lies inside r²SCAN's own valence band, and would leave the gap if it moved with that edge to HSE06's. By this method, the last hole at a charge of +2 is bound hardly more deeply, if at all, than one that traps itself in the perfect crystal, which gains 0.32 eV with its self-interaction avoided. So it may belong or pass to the host, and that charge may not be stable. Its structure at a charge of +2 and +1 isn't described here, and may differ by bonds that are broken or made. HSE06 often makes so wide a gap too narrow, by a few tenths of an eV or, in the widest, by over 2 eV, so levels may lie further from one edge or both than is given, and one just inside the true gap may be missed. The edges' error also passes into the formation energies of charged states, and of those with a shallow or localised carrier.", "The chemical potentials rest on energies at 0 K in r²SCAN, by our DFT code, of the elements, the host and any competing phases, each relaxed within its symmetry and searched for lower magnetic states in small cells. Those phases were picked from lists of known and predicted crystals by earlier calculations and learned potentials' estimates, so one may have been missed. Unmeasured cells that seem to be only the host with a little of the guest weren't counted."], "on HSE06": ["Our DFT code then relaxed the perfect cell and ten of the defect's structures in HSE06, on the same lattice. The perfect cell's atoms moved by up to 0.01 Å, which gained 0.01 eV, and the defect's structures were given the same moves beforehand. The valence-band top and the gap of 6.46 eV are HSE06's by our DFT code for the crystal's own cell, whose atoms were relaxed likewise, but on a k-mesh and with its symmetry kept. That widened the gap by 0.01 eV.", "At each structure's end our DFT code searched for a lower electronic state, with the net spin free. The atoms were held in that search, so it can miss a state that is lower only once they have moved. For the states that count it found none more than 0.03 eV lower.", "At a charge of −3 the defect was also relaxed from the structure and spin that it has in DD-RSH-CAM, which gave no clearly lower state that it holds tightly.", "As the Fermi level rises through the gap, the defect's charge goes from +1 to 0, then −1, then −2, then −3, then −4. (+1/0) lies 1.07 eV above the valence-band top and 5.38 eV below the conduction-band bottom. (0/−1) lies 2.17 eV above the valence-band top and 4.29 eV below the conduction-band bottom. (−1/−2) lies 3.41 eV above the valence-band top and 3.05 eV below the conduction-band bottom. (−2/−3) lies 4.83 eV above the valence-band top and 1.62 eV below the conduction-band bottom. (−3/−4) lies 5.71 eV above the valence-band top and 0.74 eV below the conduction-band bottom.", "Counting from the valence-band top, the study from r²SCAN's energies, in HSE06's gap of 6.45 eV on r²SCAN's structure, has (+2/+1) at 0.38 eV; (+1/0) at 1.43 eV; (0/−1) at 2.38 eV; (−1/−2) at 3.65 eV; (−2/−3) at 4.87 eV; (−3/−4) at 5.31 eV.", "At a charge of −2, it has 4 O at 1.88 to 2.19 Å, where Si had 4 O at 1.62 Å, and lies 0.7 Å off the site. At a charge of −1, with one unpaired electron and 58% of the atoms' spin on one Pd, it has 4 O at 1.87 to 2.00 Å, where Si had 4 O at 1.62 Å, and lies 0.5 Å off the site. At a charge of −3, with one unpaired electron and 69% of the atoms' spin on one Pd, it has 4 O at 1.95 to 2.36 Å, where Si had 4 O at 1.62 Å, and lies 0.8 Å off the site, and one O atom has moved 0.8 Å away from the defect's site. At a charge of 0, it has 4 O at 1.83 to 1.89 Å, where Si had 4 O at 1.62 Å.", "The defect's own relaxation in HSE06 gained 0.14 eV at +2, 0.05 eV at +1, 0.05 eV at 0, 0.04 eV at −1, 0.03 eV at −2, 0.07 eV at −3 and 0.03 eV at −4.", "At a charge of −2 the defect can capture a hole from the valence-band top, which frees 3.41 eV. The atoms then move, by 2.3 amu^½ Å in mass-weighted distance, and give 1.01 eV to phonons, so the emission peaks at 2.40 eV. Of that relaxation, 0.33 eV is the correction for the cell's size, mostly for the ions' polarisation beyond it. The motion and its forces are only those within the cell. By the forces that set off that motion, the phonons' mean energy is 70 meV, and so the Huang–Rhys factor is 14. That makes the band 0.63 eV wide at half its height in the cold, and 0.67 eV at 300 K. The two states' parabolas cross 1.4 eV up, which is the classical barrier to capture without light. Any error in HSE06's gap passes into these energies. Stiff modes rule the phonons' mean energy, so the Huang–Rhys factor is a lower bound. This isn't the light of a transition within Pd's own d or f shells, which wasn't calculated. This hybrid's light, as it's calculated here, wasn't checked against measurement.", "Where Pd has a partly filled d or f shell, its levels are less sure, since its starting structures and spins come from semilocal functionals, and a hybrid too can misplace such a shell.", "HSE06 often makes so wide a gap too narrow, by a few tenths of an eV or, in the widest, by over 2 eV, so levels may lie further from one edge or both than is given, and one just inside the true gap may be missed."], "on DD-RSH-CAM": ["Our DFT code then relaxed the perfect cell and ten of the defect's structures in DD-RSH-CAM, on the same lattice. The perfect cell's atoms moved by up to 0.01 Å, which gained 0.12 eV, and the defect's structures were given the same moves beforehand. The valence-band top and the gap of 8.00 eV are DD-RSH-CAM's by our DFT code for the crystal's own cell, whose atoms were relaxed likewise, but on a k-mesh and with its symmetry kept. That narrowed the gap by 0.01 eV. DD-RSH-CAM's share of exact exchange falls from 100% at short range to 26% at long range, which is the inverse of the crystal's electronic permittivity, and is half way between at 0.3 Å. Where a band edge is made of d levels whose shell isn't full, DD-RSH-CAM's gap can be far too wide: by 1 to 3 eV in the monoxides from MnO to NiO (Liu et al., 2020, J. Phys.: Condens. Matter 32, 015502). In our tests it is 0.7 eV too wide in TiO₂, whose shell is empty, and in LiCoO₂, whose cobalt has no moment, it is 6.5 eV where HSE06 gives 4.2.", "At each structure's end our DFT code searched for a lower electronic state, with the net spin free. The atoms were held in that search, so it can miss a state that is lower only once they have moved. At a charge of +2 it found a state 0.07 eV lower, with a net moment of 0.0 μB, which isn't counted, since the host's atoms take moments in it.", "At a charge of −3 the defect was also relaxed from the structure and spin that it has in HSE06, which gave no clearly lower state that it holds tightly.", "As the Fermi level rises through the gap, the defect's charge goes from +2 to +1, then 0, then −1, then −2, then −3, then −4. (+2/+1) lies 0.44 eV above the valence-band top and 7.56 eV below the conduction-band bottom. (+1/0) lies 1.81 eV above the valence-band top and 6.19 eV below the conduction-band bottom. (0/−1) lies 2.78 eV above the valence-band top and 5.22 eV below the conduction-band bottom. (−1/−2) lies 4.20 eV above the valence-band top and 3.79 eV below the conduction-band bottom. (−2/−3) lies 5.75 eV above the valence-band top and 2.25 eV below the conduction-band bottom. (−3/−4) lies 7.31 eV above the valence-band top and 0.69 eV below the conduction-band bottom.", "Counting from the valence-band top, the study from r²SCAN's energies, in HSE06's gap of 6.4 eV, has (+2/+1) at 0.38 eV; (+1/0) at 1.43 eV; (0/−1) at 2.38 eV; (−1/−2) at 3.65 eV; (−2/−3) at 4.87 eV; (−3/−4) at 5.31 eV. That puts (+2/+1) 6.07 eV, (+1/0) 5.02 eV, (0/−1) 4.07 eV, (−1/−2) 2.79 eV, (−2/−3) 1.58 eV and (−3/−4) 1.14 eV below HSE06's conduction-band bottom.", "At a charge of −2, it has 4 O at 1.87 to 2.21 Å, where Si had 4 O at 1.62 Å, and lies 0.7 Å off the site. At a charge of −1, with one unpaired electron and 60% of the atoms' spin on one Pd, it has 4 O at 1.86 to 2.00 Å, where Si had 4 O at 1.62 Å, and lies 0.5 Å off the site. At a charge of −3, with one unpaired electron and 77% of the atoms' spin on one Pd, it has 4 O at 1.96 to 2.37 Å, where Si had 4 O at 1.62 Å, and lies 0.8 Å off the site. At a charge of 0, it has 4 O at 1.82 to 1.87 Å, where Si had 4 O at 1.62 Å.", "The defect's own relaxation in DD-RSH-CAM gained 0.25 eV at +2, 0.07 eV at +1, 0.08 eV at 0, 0.07 eV at −1, 0.12 eV at −2, 0.28 eV at −3 and 0.15 eV at −4.", "At a charge of −2 the defect can capture a hole from the valence-band top, which frees 4.20 eV. The atoms then move, by 2.6 amu^½ Å in mass-weighted distance, and give 1.16 eV to phonons, so the emission peaks at 3.05 eV. Of that relaxation, 0.34 eV is the correction for the cell's size, mostly for the ions' polarisation beyond it. The motion and its forces are only those within the cell. By the forces that set off that motion, the phonons' mean energy is 71 meV, and so the Huang–Rhys factor is 16. That makes the band 0.67 eV wide at half its height in the cold, and 0.72 eV at 300 K. The two states' parabolas cross 2.0 eV up, which is the classical barrier to capture without light. Any error in DD-RSH-CAM's gap passes into these energies. Stiff modes rule the phonons' mean energy, so the Huang–Rhys factor is a lower bound. This isn't the light of a transition within Pd's own d or f shells, which wasn't calculated. This hybrid's light, as it's calculated here, wasn't checked against measurement.", "Where Pd has a partly filled d or f shell, its levels are less sure, since its starting structures and spins come from semilocal functionals, and a hybrid too can misplace such a shell.", "In the study in r²SCAN, the last hole at a charge of +2 is bound hardly more deeply, if at all, than one that traps itself in the perfect crystal, which gains 0.32 eV with its self-interaction avoided. So it may belong or pass to the host, and that charge may not be stable."]}, "run_times": ["HSE06 single point, with a search for lower states, in our DFT code, 2 runs (96 atoms): 385 to 790 s each on 8 vCPUs (AMD EPYC, Intel Xeon).", "HSE06 relaxation, with a search for lower states, in our DFT code, 11 runs (96 atoms): 219 to 6,289 s each on 8 vCPUs (AMD EPYC, Intel Xeon).", "HSE06 band edges of the host in our DFT code (12 atoms): 14 s on 16 vCPUs (AMD EPYC).", "HSE06 relaxation of the host's own cell in our DFT code (12 atoms): 37 s on 8 vCPUs (Intel Xeon).", "HSE06 band edges of the host in our DFT code (12 atoms): 145 s on 8 vCPUs (Intel Xeon).", "DD-RSH-CAM single point, with a search for lower states, in our DFT code, 2 runs (96 atoms): 680 to 941 s each on 8 vCPUs (AMD EPYC).", "DD-RSH-CAM relaxation, with a search for lower states, in our DFT code, 11 runs (96 atoms): 500 to 16,002 s each on 8 vCPUs (AMD EPYC, Intel Xeon).", "DD-RSH-CAM band edges of the host in our DFT code (12 atoms): 18 s on 16 vCPUs (AMD EPYC).", "DD-RSH-CAM relaxation of the host's own cell in our DFT code (12 atoms): 68 s on 8 vCPUs (AMD EPYC).", "DD-RSH-CAM band edges of the host in our DFT code (12 atoms): 216 s on 8 vCPUs (Intel Xeon).", "HSE06 single point of a reference in our DFT code, 2 runs (1 to 2 atoms): 11 to 21 s each on 8 vCPUs (AMD EPYC).", "r²SCAN single point, with a search for lower states, in our DFT code, 8 runs (96 atoms): 43 to 316 s each on 8 vCPUs (AMD EPYC, Intel Xeon).", "r²SCAN single point of a reference in our DFT code, 2 runs (1 to 2 atoms): 3 s each on 8 vCPUs (AMD EPYC).", "G₀W₀ of the host in our DFT code (12 atoms): 8 s on 16 vCPUs (AMD EPYC).", "G₀W₀ of a doped supercell in our DFT code, 3 runs (96 atoms): 228 to 240 s each on 16 vCPUs (Intel Xeon)."]}